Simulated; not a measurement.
{"formula": "HfNbSi", "space_group": "P4/nmm", "property": "electric field gradients and quadrupole couplings", "method": {"name": "r²SCAN", "program": "dft", "known_error": "In our tests on 74 crystals, 83 quadrupole couplings of various elements lay typically 10% from the measured ones, and within 25% four times in five, though small ones can be far off."}, "notes": ["The gradients are for atoms at rest. Vzz is the tensor's principal value of largest size. A coupling is the size of eQVzz/h, for the isotope's tabulated quadrupole moment Q (Stone, IAEA, INDC(NDS)-0833, 2021).", "Spin–orbit coupling is left out, which can move the gradients at and beside Hf. In our tests it moved some heavy elements' by next to nothing, and Bi's in Bi₂Se₃ by over half."], "caution": "Some of these results are doubtful; see the notes after them.", "structure": {"origin_choice": 2, "cell": {"a": 3.794, "c": 7.388}, "sites": [["Hf", "2c", 0.25, 0.25, 0.3639], ["Nb", "2a", 0.75, 0.25, 0], ["Si", "2c", 0.25, 0.25, 0.7366]], "relaxed_in": "r²SCAN", "starting_structure": "a calculated one, made by putting other elements into a structure from the Materials Project or the Crystallography Open Database and relaxing it with the learned potential PET-OMat"}, "values": {"sites": {"Hf": {"Vzz_1e21_V_per_m2": -16.1, "asymmetry": 0.0, "isotope": "177Hf", "quadrupole_coupling_size_MHz": 1313, "highest_NQR_line_MHz": 281}, "Nb": {"Vzz_1e21_V_per_m2": -2.04, "asymmetry": 0.0, "Vzz_axis": "along c", "isotope": "93Nb", "quadrupole_coupling_size_MHz": 15.8, "highest_NQR_line_MHz": 2.63}, "Si": {"Vzz_1e21_V_per_m2": -1.15, "asymmetry": 0.0}}}, "ground_state": {"method": "r²SCAN", "program": "dft", "energy_above_hull_meV_per_atom": 31, "magnetic_order": "none"}, "notes_on_the_results": {"notes": ["By Löwdin's projections, Nb's d orbitals hold 4.42 electrons, and dxy + dx²−y² − (dxz + dyz)/2 − dz² is +0.12, with z along the axis of Vzz. These counts move charge from anions to cations, so they compare only between sites with like neighbours, and to about 0.03 electron. A positive imbalance makes Vzz more positive, but uneven p orbitals, which aren't counted, often outweigh it.", "At Hf and Si, a coarser mesh of k-points may change the gradient by up to a quarter, or by 0.04 × 10²¹ V/m² where it is small.", "The remaining notes are on the crystal's structure and ground state.", "The crystal lies 31 meV per atom above another structure of this formula, one from OQMD in space group Pnma."]}, "run_times": {"this_property": ["r²SCAN single point with electric field gradients (6 atoms, 3,600 k-points): 10 s on 16 vCPUs (AMD EPYC).", "r²SCAN single point with electric field gradients (6 atoms, 1,728 k-points): 18 s on 4 vCPUs (Intel Xeon).", "r²SCAN single point (6 atoms, 810 k-points): 14 s on 4 vCPUs (Intel Xeon).", "Together these used 4.8 vCPU-minutes."]}}